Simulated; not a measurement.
{"formula": "Y3RuO7", "space_group": "C222_1", "property": "infrared spectrum", "method": {"name": "r²SCAN, from the harmonic vibrations at Γ and the Born charges, with those charges from Berry phases, and with the electronic permittivity in HSE06", "program": "dft", "known_error": "In our tests of r²SCAN on 200 measured infrared and Raman lines of 41 crystals, half of the frequencies were within 1.6% and nine in ten within 7%, soft ones worst, but no intensity was compared with a measurement; none of those tests was on a magnet."}, "notes": ["In our tests HSE06's electronic permittivity was 5% below the measured one in MnO, and 7 to 25% below PBEsol+U's in four oxides.", "By symmetry, the optical modes are 14A, seen in Raman spectra alone; and 18B1 + 15B2 + 16B3, seen in both Raman and infrared spectra.", "Only a few kinds of bond are examined in naming a mode's motion, so it may also stretch others.", "The lines are at their harmonic, transverse frequencies. Stability away from Γ wasn't calculated. Intensities are areas, averaged over directions and for a mole of the formula as it's written. A relative one has the largest as 100, and is null where symmetry forbids the line. Brackets give the direction of the field that is absorbed. Only the main shares of the kinetic energy are given.", "The remaining notes are on the crystal's structure and ground state.", "r²SCAN can choose the wrong magnetic order, or give one to a crystal that really has none."], "caution": "Some of these results are doubtful; see the notes after them.", "structure": {"cell": {"a": 7.414, "b": 10.412, "c": 7.361}, "sites": [["Y", "4a", 0.0211, 0, 0], ["Y", "8c", 0.2329, 0.2682, 0.7542], ["Ru", "4a", 0.5002, 0, 0], ["O", "4b", 0, 0.1301, 0.25], ["O", "4b", 0, 0.5664, 0.25], ["O", "4b", 0, 0.8622, 0.25], ["O", "8c", 0.1871, 0.3752, 0.0341], ["O", "8c", 0.2, 0.3773, 0.4739]], "relaxed_in": "r²SCAN", "starting_structure": "a calculated one from the Alexandria database"}, "values": {"infrared_active_lines": 49, "strongest_line_cm-1": 395, "its_intensity_km_per_mol": 1976, "total_intensity_km_per_mol": 13939, "highest_polar_longitudinal_frequency_cm-1": 779, "lines": [{"frequency_cm-1": 71, "symmetry": "A", "relative_intensity": null, "raman_active": true, "kinetic_energy": "Y 92%"}, {"frequency_cm-1": 77, "symmetry": "B3 (∥ a)", "relative_intensity": 10, "raman_active": true, "kinetic_energy": "Y 85%"}, {"frequency_cm-1": 98, "symmetry": "B1 (∥ c)", "relative_intensity": 0, "raman_active": true, "kinetic_energy": "Y 61%, O 36%"}, {"frequency_cm-1": 106, "symmetry": "B2 (∥ b)", "relative_intensity": 0, "raman_active": true, "kinetic_energy": "Y 55%, O 30%"}, {"frequency_cm-1": 121, "symmetry": "A", "relative_intensity": null, "raman_active": true, "kinetic_energy": "Y 82%"}, {"frequency_cm-1": 127, "symmetry": "B1 (∥ c)", "relative_intensity": 0, "raman_active": true, "kinetic_energy": "Y 90%"}, {"frequency_cm-1": 143, "symmetry": "B1 (∥ c)", "relative_intensity": 0, "raman_active": true, "kinetic_energy": "Y 42%, Ru 30%, O 28%"}, {"frequency_cm-1": 151, "symmetry": "B2 (∥ b)", "relative_intensity": 2, "raman_active": true, "kinetic_energy": "O 63%, Y 29%"}, {"frequency_cm-1": 152, "symmetry": "B3 (∥ a)", "relative_intensity": 36, "raman_active": true, "kinetic_energy": "Y 77%, O 20%"}, {"frequency_cm-1": 165, "symmetry": "B1 (∥ c)", "relative_intensity": 0, "raman_active": true, "kinetic_energy": "Y 80%, O 16%"}, {"frequency_cm-1": 169, "symmetry": "A", "relative_intensity": null, "raman_active": true, "kinetic_energy": "Y 94%"}, {"frequency_cm-1": 171, "symmetry": "B1 (∥ c)", "relative_intensity": 0, "raman_active": true, "kinetic_energy": "Y 52%, Ru 34%"}, {"frequency_cm-1": 179, "symmetry": "A", "relative_intensity": null, "raman_active": true, "kinetic_energy": "Ru 48%, O 38%"}, {"frequency_cm-1": 179, "symmetry": "B1 (∥ c)", "relative_intensity": 0, "raman_active": true, "kinetic_energy": "Y 57%, Ru 25%, O 18%"}, {"frequency_cm-1": 194, "symmetry": "B3 (∥ a)", "relative_intensity": 15, "raman_active": true, "kinetic_energy": "Y 53%, Ru 27%, O 20%"}, {"frequency_cm-1": 199, "symmetry": "B1 (∥ c)", "relative_intensity": 3, "raman_active": true, "kinetic_energy": "O 37%, Y 32%, Ru 31%"}, {"frequency_cm-1": 214, "symmetry": "B2 (∥ b)", "relative_intensity": 24, "raman_active": true, "kinetic_energy": "Y 80%, O 17%"}, {"frequency_cm-1": 229, "symmetry": "B2 (∥ b)", "relative_intensity": 9, "raman_active": true, "kinetic_energy": "Y 80%, O 19%"}, {"frequency_cm-1": 234, "symmetry": "B3 (∥ a)", "relative_intensity": 0, "raman_active": true, "kinetic_energy": "Y 93%"}, {"frequency_cm-1": 238, "symmetry": "B2 (∥ b)", "relative_intensity": 12, "raman_active": true, "kinetic_energy": "Y 71%, O 17%"}, {"frequency_cm-1": 240, "symmetry": "A", "relative_intensity": null, "raman_active": true, "kinetic_energy": "Y 81%, O 19%"}, {"frequency_cm-1": 241, "symmetry": "B1 (∥ c)", "relative_intensity": 7, "raman_active": true, "kinetic_energy": "O 97%"}, {"frequency_cm-1": 242, "symmetry": "B1 (∥ c)", "relative_intensity": 12, "raman_active": true, "kinetic_energy": "O 94%"}, {"frequency_cm-1": 250, "symmetry": "B2 (∥ b)", "relative_intensity": 1, "raman_active": true, "kinetic_energy": "O 42%, Y 34%, Ru 25%"}, {"frequency_cm-1": 280, "symmetry": "B2 (∥ b)", "relative_intensity": 4, "raman_active": true, "kinetic_energy": "Ru 62%, O 21%, Y 17%"}, {"frequency_cm-1": 295, "symmetry": "A", "relative_intensity": null, "raman_active": true, "kinetic_energy": "O 98%"}, {"frequency_cm-1": 296, "symmetry": "B1 (∥ c)", "relative_intensity": 89, "raman_active": true, "kinetic_energy": "O 82%, Y 16%"}, {"frequency_cm-1": 305, "symmetry": "B3 (∥ a)", "relative_intensity": 2, "raman_active": true, "kinetic_energy": "O 87%"}, {"frequency_cm-1": 319, "symmetry": "B2 (∥ b)", "relative_intensity": 0, "raman_active": true, "kinetic_energy": "O 69%, Y 28%"}, {"frequency_cm-1": 323, "symmetry": "B3 (∥ a)", "relative_intensity": 5, "raman_active": true, "kinetic_energy": "O 99%"}, {"frequency_cm-1": 323, "symmetry": "B2 (∥ b)", "relative_intensity": 82, "raman_active": true, "kinetic_energy": "O 70%, Y 28%"}, {"frequency_cm-1": 337, "symmetry": "A", "relative_intensity": null, "raman_active": true, "kinetic_energy": "O 92%"}, {"frequency_cm-1": 341, "symmetry": "B3 (∥ a)", "relative_intensity": 3, "raman_active": true, "kinetic_energy": "O 98%"}, {"frequency_cm-1": 346, "symmetry": "B1 (∥ c)", "relative_intensity": 35, "raman_active": true, "kinetic_energy": "O 80%, Ru 18%"}, {"frequency_cm-1": 350, "symmetry": "A", "relative_intensity": null, "raman_active": true, "kinetic_energy": "O 81%, Y 17%"}, {"frequency_cm-1": 361, "symmetry": "A", "relative_intensity": null, "raman_active": true, "kinetic_energy": "O 71%, Ru 21%"}, {"frequency_cm-1": 362, "symmetry": "B3 (∥ a)", "relative_intensity": 0, "raman_active": true, "kinetic_energy": "O 97%"}, {"frequency_cm-1": 375, "symmetry": "B2 (∥ b)", "relative_intensity": 0, "raman_active": true, "kinetic_energy": "O 99%"}, {"frequency_cm-1": 376, "symmetry": "B1 (∥ c)", "relative_intensity": 13, "raman_active": true, "kinetic_energy": "O 94%"}, {"frequency_cm-1": 386, "symmetry": "B3 (∥ a)", "relative_intensity": 0, "raman_active": true, "kinetic_energy": "O 100%"}, {"frequency_cm-1": 394, "symmetry": "A", "relative_intensity": null, "raman_active": true, "kinetic_energy": "O 89%"}, {"frequency_cm-1": 395, "symmetry": "B3 (∥ a)", "relative_intensity": 100, "raman_active": true, "kinetic_energy": "O 64%, Ru 25%"}, {"frequency_cm-1": 406, "symmetry": "B2 (∥ b)", "relative_intensity": 3, "raman_active": true, "kinetic_energy": "O 86%"}, {"frequency_cm-1": 410, "symmetry": "B1 (∥ c)", "relative_intensity": 0, "raman_active": true, "kinetic_energy": "O 95%"}, {"frequency_cm-1": 427, "symmetry": "A", "relative_intensity": null, "raman_active": true, "kinetic_energy": "O 100%"}, {"frequency_cm-1": 435, "symmetry": "B2 (∥ b)", "relative_intensity": 43, "raman_active": true, "kinetic_energy": "O 64%, Ru 32%"}, {"frequency_cm-1": 451, "symmetry": "B3 (∥ a)", "relative_intensity": 20, "raman_active": true, "kinetic_energy": "O 95%"}, {"frequency_cm-1": 476, "symmetry": "B1 (∥ c)", "relative_intensity": 3, "raman_active": true, "kinetic_energy": "O 97%"}, {"frequency_cm-1": 483, "symmetry": "B3 (∥ a)", "relative_intensity": 23, "raman_active": true, "kinetic_energy": "O 97%"}, {"frequency_cm-1": 486, "symmetry": "B1 (∥ c)", "relative_intensity": 3, "raman_active": true, "kinetic_energy": "O 99%"}, {"frequency_cm-1": 490, "symmetry": "B2 (∥ b)", "relative_intensity": 12, "raman_active": true, "kinetic_energy": "O 88%"}, {"frequency_cm-1": 508, "symmetry": "B3 (∥ a)", "relative_intensity": 3, "raman_active": true, "kinetic_energy": "O 90%"}, {"frequency_cm-1": 517, "symmetry": "B1 (∥ c)", "relative_intensity": 32, "raman_active": true, "kinetic_energy": "O 86%", "motion": "stretches Ru–O"}, {"frequency_cm-1": 542, "symmetry": "A", "relative_intensity": null, "raman_active": true, "kinetic_energy": "O 100%"}, {"frequency_cm-1": 549, "symmetry": "A", "relative_intensity": null, "raman_active": true, "kinetic_energy": "O 89%", "motion": "stretches Ru–O"}, {"frequency_cm-1": 577, "symmetry": "B2 (∥ b)", "relative_intensity": 24, "raman_active": true, "kinetic_energy": "O 94%", "motion": "stretches Ru–O"}, {"frequency_cm-1": 609, "symmetry": "B3 (∥ a)", "relative_intensity": 19, "raman_active": true, "kinetic_energy": "O 96%"}, {"frequency_cm-1": 611, "symmetry": "B2 (∥ b)", "relative_intensity": 18, "raman_active": true, "kinetic_energy": "O 97%", "motion": "stretches Ru–O"}, {"frequency_cm-1": 626, "symmetry": "B1 (∥ c)", "relative_intensity": 32, "raman_active": true, "kinetic_energy": "O 98%", "motion": "stretches Ru–O"}, {"frequency_cm-1": 639, "symmetry": "B3 (∥ a)", "relative_intensity": 5, "raman_active": true, "kinetic_energy": "O 99%", "motion": "stretches Ru–O"}, {"frequency_cm-1": 668, "symmetry": "B1 (∥ c)", "relative_intensity": 0, "raman_active": true, "kinetic_energy": "O 99%", "motion": "stretches Ru–O"}, {"frequency_cm-1": 719, "symmetry": "A", "relative_intensity": null, "raman_active": true, "kinetic_energy": "O 100%", "motion": "stretches Ru–O"}, {"frequency_cm-1": 778, "symmetry": "B3 (∥ a)", "relative_intensity": 0, "raman_active": true, "kinetic_energy": "O 100%", "motion": "stretches Ru–O"}]}, "ground_state": {"method": "r²SCAN", "program": "dft", "energy_above_hull_meV_per_atom": 0, "magnetic_order": "antiferromagnetic"}, "notes_on_the_results": {"notes": ["The second strongest line, at 296 cm⁻¹, is 89% as strong as the strongest, so a small error could make them change places.", "The Born charges, as means over directions and each element's atoms, are 4.08 for Y, 6.54 for Ru and −2.68 for O. A line's dipole needn't follow from the mean Born charges, since their principal values run from 3.06 to 5.06 for Y, from 5.22 to 7.75 for Ru and from −5.27 to −1.19 for O.", "The remaining notes are on the crystal's structure and ground state.", "Without a U, the gap in r²SCAN of a compound with moments on an open d shell can be several times too narrow.", "The ground state leaves out spin–orbit coupling, which is strong on Ru, and can change or remove the moments, and with them the order and any gap."]}, "run_times": {"this_property": ["r²SCAN finite-difference Γ-point phonons with their ground state (22 atoms, 72 k-points, spin-polarised): 25 min on 16 vCPUs (AMD EPYC).", "r²SCAN single point with Berry-phase polarisation, 37 runs (22 atoms, 180 k-points, spin-polarised): 2.4 to 3.7 min each on 16 vCPUs (AMD EPYC), summing to 1.9 h.", "HSE06 single point (22 atoms, 36 k-points, spin-polarised): 1.7 min on 16 vCPUs (AMD EPYC).", "HSE06 DFPT permittivity and Born charges with their ground state (22 atoms, 36 k-points, spin-polarised): 46 min on 32 vCPUs (AMD EPYC).", "Together these used 62 vCPU-hours."]}}